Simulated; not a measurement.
{"formula": "BaGa2Te4", "space_group": "P4/nbm", "property": "electric field gradients and quadrupole couplings", "method": {"name": "r²SCAN+rVV10", "program": "dft", "known_error": "In our tests on 74 crystals, 83 quadrupole couplings of various elements lay typically 10% from the measured ones, and within 25% four times in five, though small ones can be far off."}, "notes": ["The gradients are for atoms at rest. Vzz is the tensor's principal value of largest size. A coupling is the size of eQVzz/h, for the isotope's tabulated quadrupole moment Q (Stone, IAEA, INDC(NDS)-0833, 2021). A site's number counts its element's sites in the structure's order.", "Spin–orbit coupling is left out, which can move the gradients at and beside Te. In our tests it moved some heavy elements' by next to nothing, and Bi's in Bi₂Se₃ by over half.", "The remaining notes are on the crystal's structure and ground state.", "Without spin–orbit coupling, a narrow gap in r²SCAN+rVV10 of a compound of Sb, Te, Hg or Tl can be too wide as well as too narrow.", "With spin–orbit coupling a gap in r²SCAN+rVV10 is usually too narrow, so it needn't be nearer the real one than the gap without."], "values": {"sites": {"Ba": {"Vzz_1e21_V_per_m2": 3.39, "asymmetry": 0.0, "isotope": "137Ba", "quadrupole_coupling_size_MHz": 19.3, "highest_NQR_line_MHz": 9.67}, "Ga1": {"Vzz_1e21_V_per_m2": -0.56, "asymmetry": 0.0, "Vzz_axis": "along c", "isotope": "69Ga", "quadrupole_coupling_size_MHz": 2.32, "highest_NQR_line_MHz": 1.16}, "Ga2": {"Vzz_1e21_V_per_m2": -0.46, "asymmetry": 0.0, "Vzz_axis": "along c", "isotope": "69Ga", "quadrupole_coupling_size_MHz": 1.91, "highest_NQR_line_MHz": 0.953}, "Te": {"Vzz_1e21_V_per_m2": -37.0, "asymmetry": 0.39}}}, "structure": {"origin_choice": 2, "cell": {"a": 8.495, "c": 6.73}, "sites": [["Ba", "2a", 0.25, 0.25, 0], ["Ga", "2c", 0.75, 0.25, 0], ["Ga", "2d", 0.75, 0.25, 0.5], ["Te", "8m", 0.0807, 0.9193, 0.2519]], "relaxed_in": "r²SCAN+rVV10", "starting_structure": "a guess, made by putting other elements into another crystal's structure, and relaxing or resizing it with learned potentials"}, "ground_state": {"method": "r²SCAN+rVV10", "program": "dft", "energy_above_hull_meV_per_atom": 0, "magnetic_order": "none"}, "notes_on_the_results": {"notes": ["By Löwdin's projections, Ga1's p orbital along the axis of Vzz holds 0.59 electrons, and the two across it 0.65 each on average; Ga2's p orbital along the axis of Vzz holds 0.59 electrons, and the two across it 0.63 each on average. These counts move charge from anions to cations, so they compare only between sites with like neighbours, and to about 0.03 electron. In our tests an imbalance of under 0.2 electron followed the gradient poorly."]}, "run_times": {"this_property": ["r²SCAN+rVV10 single point with electric field gradients (14 atoms, 72 k-points): 26 s on 4 vCPUs (AMD EPYC).", "r²SCAN+rVV10 single point (14 atoms, 72 k-points): 31 s on 4 vCPUs (AMD EPYC).", "Together these used 3.8 vCPU-minutes."]}}